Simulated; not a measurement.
{"formula": "InGaAlSb3", "space_group": "Imm2", "property": "self-trapping of a carrier as a small polaron", "of": {"carrier": "electron"}, "method": {"name": "r²SCAN+rVV10 supercell at one k-point, searched from several distortions in PBEsol, with the carrier's self-interaction avoided by taking its energy from an orbital of the distorted, neutral cell and its forces from a run with a twentieth of it", "program": "VASP 6.6.1, with our DFT code for the permittivities", "known_error": "In 34 cases in oxides and halides, of which only three were free holes, it agreed with measurement on whether a carrier traps itself."}, "notes": ["A starting distortion around a single atom was calculated for Ga and In, and for no other element.", "Only a few of the crystal's bonds and sites were distorted, so a trap elsewhere isn't ruled out.", "The values leave out spin–orbit coupling.", "The remaining notes are on the crystal's structure and ground state.", "Without spin–orbit coupling, a narrow gap in r²SCAN+rVV10 of a compound of Sb, Te, Hg or Tl can be too wide as well as too narrow.", "With spin–orbit coupling a gap in r²SCAN+rVV10 is usually too narrow, so it needn't be nearer the real one than the gap without."], "values": {"trapping_energy_eV": 0.0}, "structure": {"cell": {"a": 4.417, "b": 4.424, "c": 18.834}, "sites": [["In", "2a", 0, 0, 0], ["Ga", "2a", 0, 0, 0.3305], ["Al", "2a", 0, 0, 0.6705], ["Sb", "2b", 0, 0.5, 0.2509], ["Sb", "2b", 0, 0.5, 0.5911], ["Sb", "2b", 0, 0.5, 0.9095]], "relaxed_in": "r²SCAN+rVV10", "starting_structure": "a calculated one from the Materials Project"}, "ground_state": {"method": "r²SCAN+rVV10", "program": "our DFT code", "energy_above_hull_meV_per_atom": 13, "magnetic_order": "none"}, "notes_on_the_results": {"notes": ["The supercell has 54 atoms, and its images lie 13.3 Å apart. In that cell, at one mean-value k-point, away from Γ, VASP relaxed two starting distortions with PBEsol, in which none bound the electron, and then the likeliest of them with r²SCAN+rVV10. In r²SCAN+rVV10, at that k-point, the undistorted cell's lowest empty orbital is 46% on Sb, 33% on Ga, 14% on In and 7% on Al, counting only what lies within spheres about the atoms, which would miss much of it if it is s-like.", "No self-trapped electron was found. From the likeliest starting structure it spread too far to count as localised in both functionals, even when the forces that it exerts on the atoms were artificially increased. So the trapping energy is given as 0. A large polaron, wider than the cell, isn't ruled out."]}, "run_times": {"this_property": ["Our DFT code, r²SCAN single point, 2 runs (6 atoms): 11 s (48 k-points) and 31 s (200 k-points) on 4 vCPUs (AMD EPYC).", "Our DFT code, r²SCAN single point with band energies, 2 runs (6 atoms, 147 k-points): 13 s (bands at 4 k-points) and 29 s (bands at 110 k-points) on 4 vCPUs (AMD EPYC).", "Our DFT code, r²SCAN DFPT Γ-point phonons, permittivity and Born charges with their ground state (6 atoms, 200 k-points, further k-points of its own for the field's response): 73 s on 16 vCPUs (AMD EPYC).", "pydefect, finite-size charge corrections: 2 s on 4 vCPUs (AMD EPYC)."]}}